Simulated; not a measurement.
{"formula": "BaAg2Te2", "space_group": "I4/mmm", "property": "spin–orbit splittings at the band edges", "method": {"name": "r²SCAN with spin–orbit coupling", "program": "dft", "known_error": "In our tests on 11 semiconductors with no atom heavier than tellurium, r²SCAN's split-off energies were typically 5% under the measured ones (in Carrier and Wei, arXiv:cond-mat/0403409), while its gaps are usually too narrow, and its spin splittings have had only one test against measurement (Sakano et al., arXiv:1205.3005)."}, "notes": ["The bands, and so the gap, were made self-consistent with spin–orbit coupling, with no atom moved.", "The crystal has an inversion, which with time reversal keeps every level twofold, so no band's spins are split.", "The remaining notes are on the crystal's structure and ground state.", "r²SCAN+rVV10 puts Cu's and Ag's filled d levels too high, so such a compound's gap is typically 0.6 to 1.1 eV too narrow, and can close.", "With spin–orbit coupling a gap in r²SCAN+rVV10 is usually too narrow, so it needn't be nearer the real one than the gap without."], "caution": "The crystal's structure or ground state is in some doubt; see the notes after the results.", "values": {"r²SCAN_gap_without_the_coupling_eV": 1.17, "r²SCAN_gap_with_the_coupling_eV": 0.97, "valence_top_at": "Γ", "conduction_bottom_at": "Γ", "valence_spin_splitting_meV": 0, "valence_spin_splitting_coefficient_α_eV_Å": 0, "conduction_spin_splitting_meV": 0, "conduction_spin_splitting_coefficient_α_eV_Å": 0}, "structure": {"cell": {"a": 4.38, "c": 15.012}, "sites": [["Ag", "4d", 0, 0.5, 0.25], ["Ba", "2a", 0, 0, 0], ["Te", "4e", 0, 0, 0.3756]], "relaxed_in": "r²SCAN+rVV10", "starting_structure": "a calculated one from the Alexandria database"}, "ground_state": {"method": "r²SCAN+rVV10", "program": "dft", "energy_above_hull_meV_per_atom": 29, "magnetic_order": "none"}, "notes_on_the_results": {"notes": ["Without the coupling, neither edge is a threefold level that lies clear of the other bands, so no split-off energy is given.", "The remaining notes are on the crystal's structure and ground state.", "The crystal lies 29 meV per atom above another structure of this formula, one from the Materials Project in space group Pnma."]}, "run_times": {"this_property": ["r²SCAN single point, 2 runs (5 atoms): 6 s (64 k-points) and 8 s (288 k-points) on 4 vCPUs (AMD EPYC).", "r²SCAN single point with band energies, 3 runs (5 atoms, 64 k-points): from 6 s (bands at 16 k-points) to 10 s (bands at 29 k-points) on 4 vCPUs (AMD EPYC), summing to 25 s.", "r²SCAN+SOC single point with band energies (5 atoms, 64 k-points, with a search for the band edges over many further k-points): 5 s on 16 vCPUs (AMD EPYC).", "Together these used 3.9 vCPU-minutes."]}}